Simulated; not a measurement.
{"formula": "SrZrN2", "space_group": "R-3m", "property": "thermal expansion", "method": {"name": "harmonic phonons by finite displacements in r²SCAN", "program": "Our DFT code for the forces and phonopy 4.13 for the interpolation, with our own scripts for the force constants and sums", "known_error": "In our tests of r²SCAN, 11 of 136 crystals with a measured structure had an imaginary mode, and in 7 crystals whose lowest mode was at 20i to 73i cm⁻¹, VASP's lay within 9 cm⁻¹ of it."}, "notes": ["Wavevectors q are in the reciprocal axes of the conventional cell."], "values": {"mean_linear_expansion_at_300_K_1e-6_per_K": null}, "structure": {"cell": {"a": 3.373, "c": 17.751}, "sites": [["Sr", "3a", 0, 0, 0], ["Zr", "3b", 0, 0, 0.5], ["N", "6c", 0, 0, 0.2335]], "relaxed_in": "r²SCAN", "starting_structure": "a calculated one from the Materials Project"}, "ground_state": {"method": "r²SCAN", "program": "our DFT code", "energy_above_hull_meV_per_atom": 0, "magnetic_order": "none"}, "notes_on_the_results": {"notes": ["No expansion was calculated, since the quasi-harmonic approximation needs every phonon to be real.", "There are imaginary modes at 1 of the 8 wavevectors that were calculated. The lowest calculated mode is 27i cm⁻¹ at q = (0, 1/2, 1). It has 76% of its kinetic energy on Zr, 13% on Sr and 11% on N, and moves the atoms mostly perpendicular to c. Zr moves furthest. So the crystal would distort at 0 K, unless zero-point motion prevents it. Heat can make such a structure stable, which harmonic phonons can't show.", "The remaining notes are on the crystal's structure and ground state.", "At its size, the gap in r²SCAN is typically 20 to 40% too narrow, by our tests, and can be under half the real one."]}, "run_times": {"this_property": ["Our DFT code, r²SCAN single point, 7 runs (4 atoms, 864 k-points): 9 to 22 s each on 4 vCPUs (AMD EPYC), summing to 2.2 min.", "Our DFT code, r²SCAN single point, 27 runs: from 9 s (8 atoms, 432 k-points) to 25 s (16 atoms, 216 k-points) on 16 vCPUs (AMD EPYC), summing to 7.2 min.", "Our DFT code, r²SCAN DFPT permittivity and Born charges with their ground state (4 atoms, 400 k-points, 1,350-point k-mesh for the density and further k-points of its own for the field's response): 35 s on 4 vCPUs (AMD EPYC).", "phonopy, phonon spectrum and thermal properties from given force constants (4 atoms): 2 s on 4 vCPUs (Intel Xeon).", "phonopy, phonon density of states from given force constants (4 atoms): 2 s on 4 vCPUs (Intel Xeon).", "Together these used 2.1 vCPU-hours."]}}